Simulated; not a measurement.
{"formula": "RhNbO4", "space_group": "Cmmm", "property": "Bader charges", "method": {"name": "r²SCAN, with Bader's analysis of the density", "program": "our DFT code", "known_error": "In our tests on over 100 crystals, our DFT code's and VASP's mean charges of an element differed by 0.01 e in the median, and by about 0.3 e at most, in perchlorates, where our DFT code's match a calculation with all the electrons."}, "notes": ["Sites are numbered by element in the order of the structure's list, and are given only where an element's atoms differ by 0.05 e or more.", "A Bader charge is not an oxidation state: in a salt it's usually smaller, and in an alloy it also counts how the atoms share the space.", "Our own script averages the atoms' charges, and gives any maximum of the density on a bond between two like atoms of a non-metal or metalloid to those atoms.", "Electrons between the atoms, as in an electride, count as an atom's unless the density has a maximum there."], "caution": "The crystal's structure or ground state is in some doubt; see the notes after the results.", "structure": {"cell": {"a": 6.511, "b": 6.589, "c": 3.116}, "sites": [["Rh", "2a", 0, 0, 0], ["Nb", "2c", 0.5, 0, 0.5], ["O", "4h", 0.1975, 0, 0.5], ["O", "4i", 0, 0.3079, 0]], "relaxed_in": "r²SCAN", "starting_structure": "a calculated one from the Materials Project"}, "values": {"mean_charges_e": {"Rh": 1.51, "Nb": 2.85, "O": -1.09}, "charges_of_unlike_sites_e": {"O1": -1.04, "O2": -1.14}, "mean_basin_volumes_Å3": {"Rh": 11.6, "Nb": 9.2, "O": 11.5}}, "ground_state": {"method": "r²SCAN", "program": "our DFT code", "energy_above_hull_meV_per_atom": 51, "magnetic_order": "none"}, "notes_on_the_results": {"notes": ["The remaining notes are on the crystal's structure and ground state.", "The crystal lies 51 meV per atom above another structure of this formula, one from our own calculations in space group P-42_1m.", "The ground state's bands, in r²SCAN, touch or overlap only slightly, and that functional can close a real gap."]}, "run_times": {"this_property": ["Our DFT code, r²SCAN single point with Bader charges (6 atoms, 1,296 k-points): 23 s on 4 vCPUs (Intel Xeon)."]}}